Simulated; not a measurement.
{"formula": "MgSc2Se4", "space_group": "Fd-3m", "property": "lattice thermal conductivity", "of": {"temperature_K": 600}, "method": {"name": "the phonons' Boltzmann equation with three-phonon, four-phonon and isotope scattering, and wave-like tunnelling between branches, on forces from r²SCAN", "program": "The DFT code, phono3py 4.13 and FourPhonon 1.3, with our own scripts for the force constants", "known_error": "In our test of r²SCAN near 300 K on 44 crystals that are bonded in three dimensions, it lay typically 13% above single crystals' measured values and 50% above polycrystals', and one in ten was off by a factor of 2."}, "notes": ["The crystal is taken as perfectly ordered, and any mixing of its elements on one kind of site, as in a solid solution, would usually lower the conductivity, and greatly if their masses differ widely.", "The conductivity is a mean over directions, for the perfect lattice as it is at 0 K, whether or not that survives to this temperature.", "The force constants were fitted to the forces in 44 randomly displaced supercells, with Born charges found by perturbation theory with r²SCAN.", "The strongest bonds set the cubic forces' share, which says little of a loosely held atom.", "The carriers' medians are weighted by the heat that each mode carries, and that of the free path needn't be the product of the other two. These medians follow whichever modes still carry the heat, so more scattering can raise them.", "Branches are counted from the lowest at each wavevector.", "The phonons' mesh has 729 wavevectors, and a listed mode's share of the heat is that of all its equivalent wavevectors together. The modes nearest Γ also stand for the longer waves that the mesh misses, so their shares, and those of the lowest frequencies, depend on the mesh. The four-phonon rates are sampled at random, so the lifetime and share of a mode that is scattered mostly that way can be far off.", "Tunnelling between branches is in the conductivity, and is left out of the shares of the heat and of the medians.", "The grains' walls are taken to scatter every phonon.", "Wavevectors q are in the reciprocal axes of the conventional cell.", "The remaining notes are on the crystal's structure and ground state.", "The gap in r²SCAN is typically 20 to 30% too narrow, by our tests."], "caution": "The crystal's structure or ground state is in some doubt; see the notes after the results.", "structure": {"origin_choice": 2, "cell": {"a": 11.176}, "sites": [["Mg", "8a", 0.125, 0.125, 0.125], ["Sc", "16d", 0.5, 0.5, 0.5], ["Se", "32e", 0.2575, 0.2575, 0.2575]], "relaxed_in": "r²SCAN", "starting_structure": "a calculated one from the Materials Project"}, "values": {"conductivity_W_per_m_K": 3.3, "isotopically_pure_conductivity_W_per_m_K": 3.4, "conductivity_in_100_nm_grains_W_per_m_K": 2.2, "frequency_below_which_heat_is_carried_in_100_nm_grains_cm-1": {"50%": 51, "90%": 138}, "percent_of_heat_by_the_lowest_three_branches_in_100_nm_grains": 64, "lattice_thermal_diffusivity_mm2_per_s": 2.1, "isochoric_heat_capacity_MJ_per_m3_K": 1.63, "heat_carriers": {"median_free_path_nm": 52, "median_speed_km_per_s": 2.3, "median_lifetime_ps": 16, "percent_of_heat_capacity_that_carries_half_the_heat": 0.75}, "frequency_below_which_heat_is_carried_cm-1": {"50%": 40, "90%": 105}, "percent_of_heat_by_frequency_cm-1": {"0 to 20": 17, "20 to 40": 32, "40 to 60": 26, "60 to 80": 5, "80 to 100": 7, "100 to 120": 6, "120 to 140": 1, "140 to 160": 1, "160 to 180": 0, "over 180": 5}, "percent_of_heat_by_branch": {"1": 23, "2": 34, "3": 19, "4": 0, "5": 2, "6": 5, "7 to 42": 16}, "modes_that_carry_the_most_heat": [{"branch": 3, "at": "q = (1/9, 1/9, 1/9)", "equivalent_wavevectors": 8, "frequency_cm-1": 29, "speed_km_per_s": 5.0, "lifetime_ps": 41, "percent_of_heat": 7.8}, {"branch": 1, "at": "q = (2/9, 0, 0)", "equivalent_wavevectors": 6, "frequency_cm-1": 18, "speed_km_per_s": 2.6, "lifetime_ps": 110, "percent_of_heat": 4.3}, {"branch": 2, "at": "q = (2/9, 0, 0)", "equivalent_wavevectors": 6, "frequency_cm-1": 18, "speed_km_per_s": 2.6, "lifetime_ps": 110, "percent_of_heat": 4.3}, {"branch": 3, "at": "q = (1/3, 1/9, 1/9)", "equivalent_wavevectors": 24, "frequency_cm-1": 51, "speed_km_per_s": 4.2, "lifetime_ps": 13, "percent_of_heat": 3.8}, {"branch": 1, "at": "q = (1/9, 1/9, 1/9)", "equivalent_wavevectors": 8, "frequency_cm-1": 12, "speed_km_per_s": 2.1, "lifetime_ps": 99, "percent_of_heat": 3.5}, {"branch": 2, "at": "q = (1/9, 1/9, 1/9)", "equivalent_wavevectors": 8, "frequency_cm-1": 12, "speed_km_per_s": 2.1, "lifetime_ps": 99, "percent_of_heat": 3.5}, {"branch": 2, "at": "q = (1/3, 1/9, 1/9)", "equivalent_wavevectors": 24, "frequency_cm-1": 27, "speed_km_per_s": 2.4, "lifetime_ps": 37, "percent_of_heat": 3.4}, {"branch": 2, "at": "q = (2/9, 2/9, 0)", "equivalent_wavevectors": 12, "frequency_cm-1": 26, "speed_km_per_s": 2.7, "lifetime_ps": 52, "percent_of_heat": 3.3}], "heat_capacity_weighted_anharmonic_linewidth_percent_of_frequency": 3.1, "that_linewidth_without_four_phonon_scattering_percent": 2.0, "cubic_forces_at_classical_thermal_displacements_percent_of_harmonic": 27, "four_phonon_percent_of_heat_carrying_phonons_scattering": 16, "tunnelling_percent_of_conductivity": 9}, "ground_state": {"method": "r²SCAN", "program": "dft", "energy_above_hull_meV_per_atom": 0, "magnetic_order": "none"}, "notes_on_the_results": {"notes": ["The conductivity would be 19% higher without four-phonon scattering, and 1% lower in the relaxation-time approximation.", "Our own correction for the longest sound waves, which phono3py's mesh samples poorly, gives 12% of the conductivity.", "Tunnelling isn't calculated again for the mean values without four-phonon scattering, with one isotope of each element and in grains, but is held at 0.28 W/(m K).", "By the fitted force constants, the lowest optical mode at Γ is 69 cm⁻¹, with 71% of its kinetic energy on Se and 29% on Sc; and the lowest mode of the waves that double the cell, at L, is 43 cm⁻¹, moving the atoms mostly across the wavevector, with 74% of its kinetic energy on Se and 23% on Sc.", "A separate calculation of its harmonic spectrum, by frozen waves, found no imaginary mode at its own wavevectors.", "The remaining notes are on the crystal's structure and ground state.", "Learned potentials relaxed some other structures of this formula and put them higher, and DFT didn't calculate them, so one may still be lower."]}, "run_times": {"this_property": ["Drawing of randomly displaced supercells: 1 s on 4 vCPUs (Intel Xeon).", "r²SCAN single point, 6 runs (42 atoms, 4 k-points): 16 to 28 s each on 4 vCPUs (AMD EPYC), summing to 2.2 min.", "r²SCAN single point, 42 runs: from 12 s (56 atoms, 4 k-points) to 52 s (70 atoms, 4 k-points) on 16 vCPUs, summing to 16 min.", "r²SCAN DFPT permittivity and Born charges with their ground state (14 atoms, 4×4×4 k-mesh, further k-points of its own for the field's response): 20 s on 16 vCPUs (AMD EPYC).", "phono3py and FourPhonon, phonon Boltzmann transport with three-phonon scattering and randomly sampled four-phonon processes, after a fit of force constants to given forces (14 atoms, 729 three-phonon q-points): 76 s on 16 vCPUs (AMD EPYC).", "Together these used 4.8 vCPU-hours."]}}